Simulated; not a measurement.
{"property": "core-level binding energies and their shifts (XPS)", "surface": "β-Si₃N₄(0001) with 6.0 NH₂ and 6.0 NH per nm²", "species": "What this step leaves on the surface.", "step": "First ligand exchange, on β-Si₃N₄(0001) with 6.0 NH₂ and 6.0 NH per nm²: AlMe₃ monomer binds at N–H and loses Me as CH₄", "equation": "N–H* + AlMe₃ → N–AlMe₂* + CH₄", "notation": "A star marks what is bound to the surface. Me is methyl. AlMe₃ arrives as a monomer. Such compounds can form dimers or chains, and the energies leave out what it takes to part those.", "molecules": ["AlMe₃, trimethylaluminium (TMA)", "CH₄, methane"], "structure_from": "r²SCAN+rVV10 in our DFT code relaxed it, after a search with a learned potential. In that functional the step's energy is -1.78 eV, where a negative one is downhill. That doesn't show that the step occurs, and the product may have lower forms.", "series": ["Core levels after a step on several surfaces: AlMe₃ monomer binds at X–H and loses Me as CH₄, changing the surface", "Core levels after a step on β-Si₃N₄(0001) with 6.0 NH₂ and 6.0 NH per nm²: MMe₃ binds at N–H and loses Me as CH₄, changing the central atom M", "Core levels after a step on β-Si₃N₄(0001) with 6.0 NH₂ and 6.0 NH per nm²: AlL₃ binds at N–H and loses L as HL, changing the ligand L", "Core levels after a step on β-Si₃N₄(0001) with 6.0 NH₂ and 6.0 NH per nm²: a precursor of Al binds at N–H and loses Me as CH₄, changing the rest of the precursor", "Core levels after a step on β-Si₃N₄(0001) with 6.0 NH₂ and 6.0 NH per nm²: AlMe₃ monomer loses one Me after another, the first as it arrives from the gas, changing the number of ligands already lost"], "slab": "The slab was cut from the bulk crystal, with five atomic planes. Its lowest layers are held at the bulk's places, and their cut bonds are capped with H. Its top was annealed with the learned potential PET-MAD-S 1.6, and r²SCAN+rVV10 then chose among several forms. Here its cell has 45 Si, 69 N, 50 H, Al and 2 C in all, on 1.50 nm², which makes 0.67 of the added species per nm². The crystal's own narrow channels run straight through the slab, to its held back.", "definition": "A binding energy is the energy that takes one electron out of that atom's core shell, with the other electrons relaxed and the nuclei held, as in the main line of an X-ray photoelectron spectrum (XPS). It counts from the clean face's vacuum level, with the substrate's own lines held where they are on the clean face, as spectra are aligned in practice. A measured spectrum counts from the sample's Fermi level, and so lies several eV lower, so it's the distances between the lines here, the substrate's included, that compare with one. A shift is this line less the other, so that a positive one is a higher binding energy. Its initial-state part is the change in the depth of the shell's Kohn–Sham level without a hole, and its final-state part is the rest, which is negative where the hole is better screened. Satellites, multiplets and vibrations are left out.", "method": "Plane-wave PAW DFT in VASP 6.6.1, in r²SCAN, HSE06 and PBEsol, all on that one structure, with a cutoff of 450 eV, real-space projectors, Gaussian smearing of 0.05 eV, the Γ point, and the Coulomb kernel cut off across the vacuum. The PAW files are Si_GW, N_GW, H, Al_GW and C. Each energy is the difference of two self-consistent total energies, with and without the hole (ΔSCF). The hole is spherical and has no spin, and the rest of the core is frozen. The runs have no spin. The electron leaves the slab. Our own classical correction turns the thin slab, with a hole in every cell, into a thick solid with one hole. It treats the hole as a charge in a layered dielectric (after Komsa and Pasquarello, Phys. Rev. Lett. 110, 095505, 2013), whose permittivity is the slab's own answer to a field in r²SCAN. With a hole the bands' fillings are held, with few or no empty bands, so VASP's warnings of too few bands and of their order are expected. The energy is minimised until a step gains under 3 meV, or for at most 16 steps (twice, if those still gain over 30), in PBEsol from the ground state's orbitals, and then in each other functional from the last one's. That aims at the state which grows out of the ground state, though where the hole pulls an empty level down, electrons can drift into it. Charges are Bader's, from critic2, and count the hole's own. They're only a rough guide to a shift, since a hole makes its atom's basin swell, and the border between two atoms of one element moves easily. So a species' gain of Bader electrons overstates what the hole draws from the slab, most of all where its atom is bonded to the surface. A bond here is a distance within about 0.4 Å of the sum of two covalent radii. For H that is 0.3 Å, so a line's fragment may be named without an H that bridges to the surface.", "scale": "The calculation gives only differences, so each functional is made to match one measured line of each element, which no shift depends on: Al 2p3/2 at 72.7 eV from the Fermi level in aluminium (as given by Preobrajenski et al., 2021), with HSE06 made to match r²SCAN on AlCl3 gas instead; C 1s at 290.84 eV in CH4 gas (as given by Wang and Chong, 2025); N 1s at 405.52 eV in NH3 gas (as given by Jana and Herbert, 2023); Si 2p3/2 at 107.1 eV in SiH4 gas (our estimate from the 107.3 eV that Ozaki et al., 2016 give for Si 2p, which we take for the doublet's centre). ", "known_errors": "Our lab check was on OH, water and small molecules on oxides, half of them on TiO₂. r²SCAN missed 14 measured shifts between two lines of one element in one sample by 0.30 eV on average, or 11% of their mean size (HSE06 by 0.31 eV and PBEsol by 0.29 eV), and by 1.1 at most, and had the right sign in 14 of the 14 of 0.2 eV or more. It missed 4 distances between lines of unlike elements by 0.34 eV on average, or 0.16% (HSE06 by 0.26 eV and PBEsol by 0.53 eV), and by 0.5 at most. That met our own marks. It had no case like this one, with such a species on this sort of substrate, so these values' errors may be larger. The scale of Al is set in a metallic crystal, and carries over to other materials less well. On such scales r²SCAN's binding energies of gases were off from measurements by -0.1 to +0.1 eV for Sn, -1.2 to -0.3 eV for Ti, -1.1 to -0.3 eV for Cr, +0.3 to +0.4 eV for Fe and +0.2 to +0.9 eV for Co (at most 0.3%), and no other element was tested. A distance between such a line and another element's has that error too, and shifts between like compounds should be surer. On the molecules by which we chose the PAW files, r²SCAN's shifts differed on average from those of all-electron PySCF, whose whole core relaxes, by 0.15 eV for Al (6%; 6 molecules; 0.09 eV in the final-state part alone), 0.05 eV for C (1%; 10 molecules; 0.03 eV in the final-state part alone), 0.04 eV for N (1%; 8 molecules; 0.02 eV in the final-state part alone) and 0.18 eV for Si (7%; 6 molecules; 0.11 eV in the final-state part alone). In tests on a few insulators and semiconductors, a line moved by 0.03 eV on average and 0.16 at most with the holes twice as far apart, at the same coverage (21 holes, in PBEsol); by 0.03 eV on average and 0.10 at most with a thicker slab (9 holes, in PBEsol); by 0.01 eV on average and 0.08 at most with a finer k-mesh (15 holes, in PBEsol); by 0.03 eV on average and 0.13 at most with a cutoff of 600 eV and exact projectors (9 holes, in r²SCAN). Between our thin slabs of one compound, the distance of the substrate's own lines from each other varies by up to about 0.4 eV (0.7 in SrTiO₃). No shift of a surface species from a free molecule was checked against measurements, and such a one also has the error of the face's vacuum level. The lines are for this coverage, and include the field of the species in the other cells. In three PBEsol tests outside metals, a quarter of the coverage moved a line by 0.14 to 0.37 eV, or 14 to 27% of the species' change to the vacuum level. A line also depends on its structure: bonds 0.02 Å shorter moved one molecule's Hf 4f by 0.22 eV.", "substrate": {"about": "Its own lines are of a hole on one atom near the clean slab's middle, which is only 4 Å under its outermost atoms, moved by their initial-state shifts to the mean of that element's atoms there.", "binding_energy_eV": {"Si 2p3/2": {"r²SCAN": 104.67, "HSE06": 104.68, "PBEsol": 104.55}, "N 1s": {"r²SCAN": 400.42, "HSE06": 400.44, "PBEsol": 400.55}}, "standard_deviation_of_those_atoms'_levels_in_r²SCAN_eV": {"Si": 0.05, "N": 0.1}, "electronic_permittivity_in_the_slab's_middle_in_r²SCAN": 4.1, "change_of_the_vacuum_level_from_the_clean_face's_in_r²SCAN_eV": 0.42}, "lines": [{"line": "Al 2p3/2", "atom": "Al1", "which_is": "Al in C2H6Al, bonded to 2 C, and to 3 N of the surface", "atoms_like_it_with_itself": 1, "bond_lengths_ang": {"C": [2.0, 2.01], "surface N": [1.9, 2.21, 2.3]}, "height_over_the_clean_face's_outermost_heavy_atom_ang": 0.3, "binding_energy_eV": {"r²SCAN": 76.68, "HSE06": 76.62, "PBEsol": 76.55}, "shifts": [{"from": "free AlMe3's Al bonded to 3 C", "eV": {"r²SCAN": -2.66, "HSE06": -2.68, "PBEsol": -2.77}, "initial-state_part_in_r²SCAN_eV": -1.12, "final-state_part_in_r²SCAN_eV": -1.54}], "in_r²SCAN": {"bader_charge_without_and_with_the_hole_e": [2.35, 2.44], "species'_gain_of_bader_electrons_with_the_hole": 0.43, "correction_for_the_hole's_images_already_included_eV": 2.16}}, {"line": "C 1s", "atom": "C2", "which_is": "C in C2H6Al, bonded to 3 H and Al", "atoms_like_it_with_itself": 2, "bond_lengths_ang": {"H": [1.09, 1.1, 1.1], "Al": [2.0]}, "height_over_the_clean_face's_outermost_heavy_atom_ang": 1.3, "binding_energy_eV": {"r²SCAN": 286.84, "HSE06": 286.86, "PBEsol": 286.94}, "shifts": [{"from": "free AlMe3's C bonded to 3 H and Al", "eV": {"r²SCAN": -2.62, "HSE06": -2.62, "PBEsol": -2.61}, "initial-state_part_in_r²SCAN_eV": -1.3, "final-state_part_in_r²SCAN_eV": -1.32}], "in_r²SCAN": {"bader_charge_without_and_with_the_hole_e": [-0.64, -1.32], "species'_gain_of_bader_electrons_with_the_hole": 0.15, "range_of_the_like_atoms'_initial-state_shifts_from_this_one_eV": [0.0, 0.09], "correction_for_the_hole's_images_already_included_eV": 2.25}}, {"line": "N 1s", "atom": "N3", "which_is": "surface N bonded to 2 H and Si, and to Al of the species", "atoms_like_it_with_itself": 2, "bond_lengths_ang": {"H": [1.02, 1.02], "Si": [1.77], "species Al": [2.3]}, "hydrogen_bonds": ["donated to N, 2.23 Å from the H"], "height_over_the_clean_face's_outermost_heavy_atom_ang": 0.0, "binding_energy_eV": {"r²SCAN": 402.58, "HSE06": 402.59, "PBEsol": 402.56}, "shifts": [{"from": "the substrate's own line", "eV": {"r²SCAN": 2.16, "HSE06": 2.15, "PBEsol": 2.01}, "initial-state_part_in_r²SCAN_eV": 1.34, "final-state_part_in_r²SCAN_eV": 0.82}], "in_r²SCAN": {"bader_charge_without_and_with_the_hole_e": [-1.66, -1.45], "range_of_the_like_atoms'_initial-state_shifts_from_this_one_eV": [0.0, 0.29], "correction_for_the_hole's_images_already_included_eV": 2.07}}, {"line": "N 1s", "atom": "N4", "which_is": "surface N bonded to 2 Si, and to Al of the species", "atoms_like_it_with_itself": 1, "bond_lengths_ang": {"Si": [1.7, 1.7], "species Al": [1.9]}, "height_over_the_clean_face's_outermost_heavy_atom_ang": -1.4, "binding_energy_eV": {"r²SCAN": 399.84, "HSE06": 399.88, "PBEsol": 400.01}, "shifts": [{"from": "the substrate's own line", "eV": {"r²SCAN": -0.58, "HSE06": -0.56, "PBEsol": -0.54}, "initial-state_part_in_r²SCAN_eV": -0.61, "final-state_part_in_r²SCAN_eV": 0.03}], "in_r²SCAN": {"bader_charge_without_and_with_the_hole_e": [-2.32, -1.72], "correction_for_the_hole's_images_already_included_eV": 1.97}}], "agreement_of_the_functionals": {"shifts_whose_sign_they_agree_on": 4, "shifts_whose_sign_they_disagree_on": 0, "their_mean_span": "0.08 eV, or 4% of the shifts' mean size"}, "clean_face's_top_atoms'_binding_energies_in_r²SCAN_eV": ["N bonded to 2 H and Si, 0.0 Å deep: 402.16", "N bonded to H and 2 Si, 1.5 Å deep: 400.95", "N bonded to 3 Si, 1.2 Å deep: 400.59", "N bonded to 3 Si, 2.9 Å deep: 400.64"], "structure": {"about": "In Å, with z along the outward normal. The atoms with lines are numbered, and the rest of the species and the slab's nearest atoms follow.", "cell_ang": [[13.158, 0.0, 0.0], [-6.579, 11.395, 0.0], [0.0, 0.0, 22.0]], "atoms": ["Al1 0.00 0.00 0.00", "C2 -0.16 -1.74 0.98", "N3 -2.29 -0.13 -0.26", "N4 0.05 0.85 -1.70", "H -0.89 -2.48 0.67", "H -0.50 -1.37 1.96", "H 0.77 -2.29 1.19", "C 0.17 1.24 1.58", "H 0.52 0.62 2.42", "H 0.88 2.07 1.49", "H -0.77 1.68 1.93", "H -2.63 0.36 0.56", "H -2.56 -1.11 -0.17", "Si 0.53 0.02 -3.10", "Si -0.59 2.43 -1.71", "Si -2.93 0.64 -1.72", "H -1.55 -2.73 -1.11", "H -0.65 3.17 0.48", "H -0.63 -4.63 0.57", "N 2.20 -0.12 -0.24", "H 1.43 -2.57 -0.97", "H 2.30 0.82 0.12", "N -0.09 -4.48 -0.26", "H 0.74 3.69 -0.24", "H 0.89 -4.34 -0.06", "H 2.56 -0.74 0.49", "N -0.24 3.49 -0.39", "N -2.31 2.23 -1.57", "N -0.11 3.21 -3.18", "N -0.13 -1.60 -3.05", "N -2.33 -2.66 -1.76", "N 2.26 -0.19 -3.15", "N 0.10 0.81 -4.60", "N -2.54 -0.22 -3.16", "N -4.64 0.79 -1.75"]}, "run_times": ["the ground state of a slab in VASP, in PBEsol and then r²SCAN and then HSE06, with its answer to a field (167 atoms): 1,317 s on 16 vCPUs (AMD EPYC).", "a core hole of a slab in VASP, in PBEsol and then r²SCAN and then HSE06, 4 runs (167 atoms): 587 to 1,144 s each on 16 vCPUs (AMD EPYC, Intel Xeon)."]}